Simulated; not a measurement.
{"property": "migration barrier of a dopant or an impurity", "host": "CdTe", "host_structure": "zinc-blende", "guest": "Sb", "defect": "interstitial Sb", "charge": 3, "unpaired_electrons": 0, "choice_of_charge": "A rough first look in r²SCAN tried the charges +3, +1, 0 and −1. This one was taken as the lowest of those over part of the gap. It needn't be the stable one at a given Fermi level.", "definition": "The highest point of the lowest path that was found on which the guest can travel without end in at least one direction, counted from the defect's lowest form (a form is a relaxed local minimum), at a fixed charge and spin. As for diffusion in equilibrium, the path needn't pass through that form, though a guest that starts there has to get out of it first. The guest may take a host atom's site while that atom stays beside it (within 3.3 Å for the lowest form, unless the path has a lower one, and about 4.7 Å on the way, or 0.3 Å more in the larger cell). It leaves out the energy to form the defect, and any trapping at others.", "method": "Plane-wave PAW DFT in our DFT code, on the host's r²SCAN lattice, with the supercell fixed and all atoms free. Forms were relaxed from many starts and joined by climbing-image elastic bands, in r²SCAN at 420 eV, in 64 sites with 2×2×2 k-points. The search then went on from its low forms and hops in 128 sites with one mean-value k-point. In all it took 81 relaxations and 52 bands in r²SCAN. r²SCAN's barrier is from single points on the deciding structures, at 520 eV with 2×2×2 k-points. HSE06's adds to each of those the change from r²SCAN to HSE06 in the 64-site cell, where both relaxed the forms and the bands. HSE06 had no search of its own. The barrier has no spin polarisation. Single points at 420 eV, with the searches' k-points, then tested the lowest form and the highest saddle against r²SCAN's triplet and, if that lay under 2.5 eV above, against a start with opposite spins. Warnings about magnetism can come from those. A charged cell has a uniform background, and no correction, which would nearly cancel in a barrier. There is no zero-point, thermal, spin–orbit or added dispersion term.", "known_errors": "Against measured barriers of interstitials, r²SCAN missed 13 in covalent semiconductors, mostly silicon, by 0.11 eV on average (at worst 0.75 too low); 5 of H, Li and He in TiO₂, SnO₂ and In₂O₃ by 0.42 eV on average (at worst 1.15 too low); and 10 loosely measured ones, most in nitrides, by 0.43 eV on average (at worst 1.15 too low). HSE06 did about as well. None was of a halogen or in HfO₂, ZrO₂ or Al₂O₃, and a measured barrier can include trapping or be along a harder direction. The search can miss a lower form or path. A second one, with other random starts and twice the effort, moved 3 of 97 barriers by over 0.1 eV. VASP, on the same structures, came within 0.02 eV of 18 r²SCAN barriers of closed-shell defects in hosts with a gap, on average, and 0.11 at worst.", "migration_barrier_eV": {"r2SCAN": 0.51, "HSE06": 0.57}, "r2SCAN_barrier_is_for_travel": "in all three dimensions", "directions": {"about": "These are r²SCAN's as relaxed, and those by extent count from form A. Directions and planes are in the conventional cell, and stand for their equivalents, which together may span more dimensions than one path does. All but the lowest had a lighter search, and so are upper bounds.", "r2SCAN_barriers_by_extent_of_travel_eV": {"in all three dimensions": 0.55}}, "path": {"about": "Structures and energies here are r²SCAN's as relaxed, before the final single points, and energies count from form A. A letter stands for all of a form's copies by symmetry, and a hop may be taken either way. Up to five of the lowest forms are listed, with those on the path. Other atoms than those named may lie well off their sites.", "forms": {"A": {"r2SCAN_energy_eV": 0.0, "is": "Sb on a site of Cd, with a displaced Cd atom 3.5 Å from it. Nearest to the guest are 4 Te at 2.91 to 3.10 Å and 1 Cd at 3.48 Å."}, "B": {"r2SCAN_energy_eV": 0.0, "is": "Sb between the sites. Nearest to the guest are 6 Te at 3.08 to 3.33 Å and 4 Cd at 3.17 to 3.27 Å."}, "C": {"r2SCAN_energy_eV": 0.05, "is": "Sb between the sites, with a displaced Cd atom 4.4 Å from it. Nearest to the guest are 3 Te at 2.85 to 2.90 Å and 2 Cd at 3.45 Å."}, "D": {"r2SCAN_energy_eV": 0.1, "is": "Sb between the sites. Nearest to the guest are 4 Te at 2.92 to 2.94 Å and 6 Cd at 3.52 Å."}}, "hops": [{"hop": 1, "between": ["B", "C"], "largest_moves": "Cd by 2.8 Å and Sb by 0.8 Å", "r2SCAN_energies_along_it_eV": [0.01, 0.05, 0.12, 0.24, 0.19, 0.12, 0.05]}, {"hop": 2, "between": ["C", "A"], "largest_moves": "Sb by 1.9 Å", "r2SCAN_energies_along_it_eV": [0.05, 0.14, 0.55, 0.19, 0.05, 0.01], "is_the_highest": true}], "a_sequence_of_hops_that_repeats": [1, 2, 2, 1], "at_the_highest_saddle": "Nearest to the guest are 3 Te at 2.88 to 3.05 Å and 1 Te at 3.45 Å."}, "r2SCAN_as_relaxed_by_sites_in_the_supercell_eV": {"64": 0.54, "128": 0.55, "64, for the larger cell's form and saddle": 0.51}, "structures": {"about": "The cells are the host's r²SCAN ones. The atoms are those within 4.5 Å of the guest, in Å from it, as r²SCAN relaxed them. The saddle needn't lie beside the lowest form.", "space_group": "F-43m (216)", "conventional_cell_ang": [[6.557, 0.0, 0.0], [0.0, 6.557, 0.0], [0.0, 0.0, 6.557]], "supercell_ang": [[0.0, 13.115, 13.115], [13.115, 0.0, 13.115], [13.115, 13.115, 0.0]], "lowest_form": ["Sb 0.00 0.00 0.00", "Te -1.67 1.68 1.70", "Te -1.67 -1.70 -1.69", "Te 1.89 -1.72 1.72", "Te 1.91 1.72 -1.72", "Cd 3.48 0.00 0.00"], "highest_saddle": ["Sb 0.00 0.00 0.00", "Te 1.02 -1.04 2.48", "Te -2.49 -1.07 -1.01", "Te 1.14 2.61 -1.11", "Te -1.99 1.99 1.99", "Cd 2.66 -2.67 0.72", "Cd -0.72 -2.68 -2.66", "Cd 2.82 0.62 -2.80", "Cd -0.60 4.07 0.61", "Te 0.92 -0.92 -4.19", "Te 4.21 -0.93 -0.92", "Te 0.95 -4.20 -0.95"]}, "warnings_in_any_run_including_those_set_aside": {"cutoff_below_recommended": "The cutoff of 420 eV is below the recommended 500 eV.", "neb_end_point": "The first end point is roughly 0.005 eV above its minimum, with a residual force of 0.0307 eV/Å, so the barrier from this end point is underestimated.", "lost_moment": "An atom or the cell lost its initial magnetic moment."}, "run_times": ["a first look at one charge, with several r²SCAN relaxations side by side, in our DFT code (65 atoms): 1,610 s on 16 vCPUs (AMD EPYC).", "a stretch of the search, which is many r²SCAN relaxations and elastic bands, in our DFT code, 8 runs (65 to 129 atoms): 4,810 to 6,708 s each on 16 vCPUs (AMD EPYC).", "r²SCAN single point, in our DFT code, 2 runs (65 atoms): 134 to 142 s each on 16 vCPUs (AMD EPYC).", "r²SCAN single point, at the higher cutoff and on the finer mesh, in our DFT code, 4 runs (129 atoms): 349 to 395 s each on 16 vCPUs (AMD EPYC).", "relaxations in r²SCAN and then in HSE06, in our DFT code, 3 runs (65 atoms): 724 to 916 s each on 16 vCPUs (AMD EPYC).", "elastic bands in r²SCAN and then in HSE06, with their ends' relaxations, in our DFT code (65 atoms): 1,511 s on 32 vCPUs (AMD EPYC).", "HSE06 single point, in our DFT code (65 atoms): 756 s on 16 vCPUs (AMD EPYC).", "r²SCAN single points that test a closed shell against spin-polarised states, in our DFT code (129 atoms): 766 s on 16 vCPUs (AMD EPYC).", "r²SCAN and HSE06 single points that test a closed shell against spin-polarised states, in our DFT code, 2 runs (65 atoms): 3,976 to 4,622 s each on 16 vCPUs (AMD EPYC)."]}